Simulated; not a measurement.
{"formula": "Ru5PdAl6", "space_group": "Immm", "property": "Bader charges", "method": {"name": "r²SCAN, with Bader's analysis of the density", "program": "our DFT code", "known_error": "In our tests on over 100 crystals, our DFT code's and VASP's mean charges of an element differed by 0.01 e in the median, and by about 0.3 e at most, in perchlorates, where our DFT code's match a calculation with all the electrons."}, "notes": ["Sites are numbered by element in the order of the structure's list, and are given only where an element's atoms differ by 0.05 e or more.", "A Bader charge is not an oxidation state: in a salt it's usually smaller, and in an alloy it also counts how the atoms share the space.", "Our own script averages the atoms' charges, and gives any maximum of the density on a bond between two like atoms of a non-metal or metalloid to those atoms.", "Electrons between the atoms, as in an electride, count as an atom's unless the density has a maximum there."], "structure": {"cell": {"a": 4.225, "b": 5.99, "c": 12.655}, "sites": [["Ru", "2a", 0, 0, 0], ["Ru", "4i", 0, 0, 0.3392], ["Ru", "4j", 0.5, 0, 0.1682], ["Pd", "2d", 0.5, 0, 0.5], ["Al", "4h", 0, 0.2629, 0.5], ["Al", "8l", 0, 0.2434, 0.1706]], "relaxed_in": "r²SCAN", "starting_structure": "a calculated one from the Alexandria database"}, "values": {"mean_charges_e": {"Ru": -2.16, "Pd": -1.48, "Al": 2.05}, "charges_of_unlike_sites_e": {"Ru1": -2.15, "Ru2": -2.04, "Ru3": -2.29}, "mean_basin_volumes_Å3": {"Ru": 22.0, "Pd": 19.7, "Al": 5.1}}, "ground_state": {"method": "r²SCAN", "program": "our DFT code", "energy_above_hull_meV_per_atom": 2, "magnetic_order": "none"}, "run_times": {"this_property": ["Our DFT code, r²SCAN single point with Bader charges (12 atoms, 540 k-points): 35 s on 4 vCPUs (AMD EPYC)."]}}